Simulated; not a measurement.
{"material": "amorphous Al₂O₃ on InGaAs₂", "family": "amorphous insulators on silicon, germanium and other cubic channels", "design": {"channel": "InGaAs2", "host": "Al", "guest": null, "share": 0.4, "nitrogen": 0}, "what": "one periodic stack of amorphous Al₂O₃ and InGaAs₂(001), with two interfaces", "formula": "Al68Ga24In24As40O114", "method": "A stack is periodic, with two abrupt interfaces on InGaAs₂(001), and has no native oxide, interlayer, hydrogen or fixed charge. Both of the channel's faces end in Ga and In. The insulator has just enough extra anions to take the electrons of the faces' cut bonds. The channel is an unstrained, ordered cell of eight atoms, and not a random alloy. The insulator was melted and quenched between the faces by the learned potential PET-MAD, with every mass set to 25 u, under restraints that keep the channel whole, its back bonds free of anions, the anions apart and the film unpolarised. Then r²SCAN relaxed it for up to about eight steps at one k-point, with the channel's inner planes held, and lined up the two sides by the potentials at their atoms. The insulator's edges are medians over 6 cells of the glass alone, which PET-MAD quenched and r²SCAN relaxed. They are from PBE0 with 1/ε∞ of exact exchange, in one snapshot of PET-MAD's zero-point and 300 K vibrations. The channel's edges are HSE06's at r²SCAN's lattice, with the valence edge raised as spin–orbit coupling raises r²SCAN's. The code is our DFT code, but for the channel's lattice and spin–orbit shift and the glass's ε∞, which are VASP's.", "check_against_measurements": {"summary": "This method failed its check, against internal photoemission from one group on 12 channels and photoemission from seven groups on silicon. Between channels, a change in the insulator's conduction edge over the channel's valence edge was 0.68 eV off (root mean square), where 0.5 was allowed and predicting no change gives 0.70. A change of insulator was 0.69 eV off for electrons, against 0.64, and 0.87 for holes, against 0.92. Without silica, both were about twice as far off as predicting no change. Against internal photoemission, the conduction edges of insulators other than silica lay 0.5 eV too low on silicon, on average, and 0.5 eV too high on germanium. Barriers for holes were 0.7 eV too high on average, and Al₂O₃'s and HfO₂'s on silicon 0.9 to 2.3 eV too high. Nine of the alloy channels weren't compared, SiGe among them. The channel's gap, which the barrier for electrons subtracts, is unchecked, as are the density, the permittivity and the bonds.", "properties": {}}, "caveats": ["The potential feels no long-range field, and it sets where the ions near the interface end up, and so the interface's dipole. Melting eight pairs again in r²SCAN moved their mean barriers by up to 0.7 eV, and the standard errors leave that out.", "A stack has a gap if r²SCAN gives it over 0.3 eV at its one k-point. The others are averaged in, and the mean is unsound if they are the majority.", "By our own rule, a cell is partly crystallised if its cations' strongest Bragg peak is over half a perfect crystal's. Glassy ones have 0.15 to 0.4 of it, and some lie between.", "The hybrid's gaps of these glasses can miss those of real films by about 2 eV either way. Silica's is 9.9 eV against a measured 8.9 (Afanas'ev and Stesmans, 2000)."], "against_photoemission": "In this design's mean, the insulator's conduction edge over the channel's valence edge is 0.17 eV above one group's measured value, and the barrier for holes is 1.03 eV above what follows from that group's gap of the insulator.", "this_stack": {"electron_barrier_ev": 3.101, "hole_barrier_ev": 3.628, "r2scan_gap_at_one_k_point_ev": 1.47}, "mean_of_all_stacks": {"electron_barrier_ev": 3.103, "hole_barrier_ev": 3.626, "percent_with_a_gap": 100.0}, "partly_crystallised": false, "strongest_bragg_peak_of_the_cations": 0.18, "mean_atom_of_the_channel_faces": {"bonds_to_insulator_anions": 2.188, "bonds_to_insulator_cations": 0.312, "bonds_along_the_face": 0.0, "share_with_under_four_bonds": 0.0}, "largest_force_left_ev_angstrom": 0.101, "quench_ps": 13.8, "structure_from_learned_potential": {"lattice_angstrom": [[11.782, 0.0, 0.0], [0.0, 11.782, 0.0], [0.0, 0.0, 32.688]], "sites_fractional": [["Ga", 0.9569, 0.0101, 0.4548], ["In", 0.2678, 0.2814, 0.4601], ["Ga", 0.0069, 0.4868, 0.4488], ["In", 0.2375, 0.7704, 0.4571], ["Ga", 0.5474, 0.026, 0.4316], ["In", 0.7596, 0.2731, 0.4466], ["Ga", 0.5075, 0.5335, 0.4516], ["In", 0.7385, 0.7479, 0.4489], ["As", 0.1327, 0.3753, 0.4054], ["As", 0.3901, 0.1431, 0.4086], ["As", 0.0993, 0.8885, 0.4119], ["As", 0.3743, 0.6436, 0.4086], ["As", 0.6106, 0.392, 0.4073], ["As", 0.8858, 0.1404, 0.4017], ["As", 0.63, 0.8695, 0.3942], ["As", 0.8937, 0.6299, 0.4093], ["Ga", 0.0103, 0.2533, 0.3596], ["In", 0.2492, 0.0052, 0.3643], ["Ga", 0.0019, 0.7559, 0.3624], ["In", 0.2579, 0.5086, 0.3605], ["Ga", 0.5044, 0.2591, 0.3608], ["In", 0.762, 0.0114, 0.3568], ["Ga", 0.4964, 0.7476, 0.3586], ["In", 0.7558, 0.5069, 0.3618], ["As", 0.1151, 0.125, 0.3154], ["As", 0.385, 0.375, 0.3154], ["As", 0.1151, 0.625, 0.3154], ["As", 0.385, 0.875, 0.3154], ["As", 0.6151, 0.125, 0.3154], ["As", 0.885, 0.375, 0.3154], ["As", 0.6151, 0.625, 0.3154], ["As", 0.885, 0.875, 0.3154], ["Ga", 0.0, 0.0, 0.2703], ["In", 0.25, 0.25, 0.2703], ["Ga", 0.0, 0.5, 0.2703], ["In", 0.25, 0.75, 0.2703], ["Ga", 0.5, 0.0, 0.2703], ["In", 0.75, 0.25, 0.2703], ["Ga", 0.5, 0.5, 0.2703], ["In", 0.75, 0.75, 0.2703], ["As", 0.1151, 0.375, 0.2253], ["As", 0.385, 0.125, 0.2253], ["As", 0.1151, 0.875, 0.2253], ["As", 0.385, 0.625, 0.2253], ["As", 0.6151, 0.375, 0.2253], ["As", 0.885, 0.125, 0.2253], ["As", 0.6151, 0.875, 0.2253], ["As", 0.885, 0.625, 0.2253], ["Ga", 0.0, 0.25, 0.1802], ["In", 0.25, 0.0, 0.1802], ["Ga", 0.0, 0.75, 0.1802], ["In", 0.25, 0.5, 0.1802], ["Ga", 0.5, 0.25, 0.1802], ["In", 0.75, 0.0, 0.1802], ["Ga", 0.5, 0.75, 0.1802], ["In", 0.75, 0.5, 0.1802], ["As", 0.1151, 0.125, 0.1352], ["As", 0.385, 0.375, 0.1352], ["As", 0.1151, 0.625, 0.1352], ["As", 0.385, 0.875, 0.1352], ["As", 0.6151, 0.125, 0.1352], ["As", 0.885, 0.375, 0.1352], ["As", 0.6151, 0.625, 0.1352], ["As", 0.885, 0.875, 0.1352], ["Ga", 0.0018, 0.004, 0.0888], ["In", 0.2608, 0.2379, 0.0886], ["Ga", 0.0143, 0.4954, 0.0905], ["In", 0.2439, 0.7543, 0.0898], ["Ga", 0.5015, 0.0011, 0.0908], ["In", 0.7567, 0.2394, 0.0907], ["Ga", 0.4998, 0.5009, 0.0934], ["In", 0.7627, 0.7388, 0.0911], ["As", 0.1363, 0.3774, 0.0446], ["As", 0.4136, 0.1336, 0.043], ["As", 0.1332, 0.8996, 0.0416], ["As", 0.3698, 0.6072, 0.05], ["As", 0.6313, 0.385, 0.0525], ["As", 0.8888, 0.1247, 0.0398], ["As", 0.6337, 0.8774, 0.0499], ["As", 0.9138, 0.6305, 0.0459], ["Ga", 0.0052, 0.2709, 0.0016], ["In", 0.2939, 0.0064, 0.9941], ["Ga", 0.0154, 0.7768, 0.0016], ["In", 0.3093, 0.4471, 0.9921], ["Ga", 0.5302, 0.303, 0.9954], ["In", 0.7805, 0.9669, 0.997], ["Ga", 0.4885, 0.7548, 0.0237], ["In", 0.7892, 0.4826, 0.0095], ["O", 0.9958, 0.9243, 0.6206], ["O", 0.4303, 0.2735, 0.6504], ["O", 0.2653, 0.2328, 0.895], ["O", 0.3605, 0.8068, 0.6856], ["O", 0.0947, 0.2063, 0.9624], ["Al", 0.8497, 0.9383, 0.6216], ["O", 0.4877, 0.4558, 0.9765], ["O", 0.1584, 0.0652, 0.8376], ["Al", 0.1157, 0.0227, 0.7889], ["O", 0.7882, 0.5607, 0.6194], ["O", 0.1895, 0.9849, 0.6411], ["O", 0.98, 0.1033, 0.4971], ["O", 0.5968, 0.6521, 0.4695], ["O", 0.5073, 0.6951, 0.6242], ["O", 0.7757, 0.0722, 0.6247], ["O", 0.4965, 0.1296, 0.9134], ["Al", 0.6457, 0.1407, 0.9272], ["O", 0.9687, 0.7504, 0.5317], ["Al", 0.9736, 0.7896, 0.7699], ["O", 0.2133, 0.5922, 0.7883], ["O", 0.6033, 0.0839, 0.6742], ["Al", 0.1648, 0.7483, 0.9103], ["Al", 0.6533, 0.2399, 0.5446], ["O", 0.86, 0.2917, 0.7545], ["Al", 0.4919, 0.2078, 0.7817], ["Al", 0.6159, 0.6265, 0.7278], ["O", 0.4105, 0.9313, 0.7608], ["O", 0.9287, 0.0209, 0.859], ["O", 0.8688, 0.4631, 0.5474], ["Al", 0.9132, 0.4362, 0.9246], ["O", 0.3891, 0.2763, 0.8089], ["O", 0.4885, 0.4974, 0.5053], ["Al", 0.2714, 0.0189, 0.5195], ["Al", 0.1455, 0.4849, 0.8922], ["O", 0.5936, 0.4761, 0.6462], ["O", 0.773, 0.8816, 0.6638], ["O", 0.7324, 0.7005, 0.75], ["Al", 0.3421, 0.0452, 0.7341], ["O", 0.5162, 0.6913, 0.9704], ["Al", 0.4906, 0.6647, 0.801], ["O", 0.9103, 0.384, 0.9753], ["Al", 0.6726, 0.0338, 0.5871], ["O", 0.1441, 0.8818, 0.8847], ["Al", 0.4591, 0.9001, 0.5109], ["O", 0.7479, 0.7586, 0.9156], ["Al", 0.0708, 0.9318, 0.6689], ["O", 0.8887, 0.8386, 0.9736], ["O", 0.7932, 0.9086, 0.5732], ["Al", 0.1001, 0.025, 0.6002], ["O", 0.3175, 0.1857, 0.5827], ["Al", 0.6622, 0.8804, 0.9091], ["Al", 0.077, 0.651, 0.5283], ["O", 0.0434, 0.1545, 0.6103], ["O", 0.8978, 0.6949, 0.6816], ["O", 0.3806, 0.0352, 0.6804], ["Al", 0.914, 0.3946, 0.7946], ["O", 0.0386, 0.669, 0.7457], ["O", 0.4128, 0.0158, 0.5425], ["Al", 0.5667, 0.5612, 0.9541], ["O", 0.7345, 0.7483, 0.5137], ["O", 0.1129, 0.5582, 0.57], ["Al", 0.4031, 0.2482, 0.9209], ["O", 0.2008, 0.7144, 0.5118], ["O", 0.5091, 0.7855, 0.5412], ["Al", 0.9069, 0.025, 0.7321], ["O", 0.0397, 0.3814, 0.9025], ["Al", 0.8894, 0.5612, 0.6574], ["O", 0.7656, 0.1081, 0.8037], ["O", 0.6419, 0.2405, 0.9647], ["O", 0.5861, 0.9255, 0.6127], ["O", 0.6105, 0.5787, 0.7971], ["Al", 0.9057, 0.1269, 0.8236], ["O", 0.8403, 0.453, 0.6901], ["O", 0.6526, 0.2862, 0.6675], ["O", 0.4372, 0.3606, 0.8858], ["O", 0.7934, 0.4799, 0.7885], ["O", 0.9057, 0.5899, 0.9137], ["Al", 0.3187, 0.9248, 0.6529], ["O", 0.5884, 0.861, 0.7076], ["O", 0.2281, 0.43, 0.8513], ["Al", 0.7813, 0.7714, 0.7033], ["O", 0.3016, 0.7371, 0.926], ["O", 0.2811, 0.3792, 0.5166], ["O", 0.6246, 0.4746, 0.7297], ["O", 0.7856, 0.4165, 0.899], ["O", 0.3266, 0.9101, 0.4862], ["Al", 0.4431, 0.9934, 0.9022], ["O", 0.0498, 0.3034, 0.5322], ["Al", 0.4666, 0.9392, 0.8128], ["Al", 0.4287, 0.3889, 0.533], ["O", 0.0688, 0.2983, 0.6884], ["Al", 0.7488, 0.4842, 0.5745], ["Al", 0.6515, 0.4308, 0.7825], ["O", 0.2048, 0.0381, 0.7482], ["O", 0.7692, 0.2749, 0.5116], ["O", 0.6249, 0.2759, 0.7693], ["O", 0.6725, 0.1091, 0.4508], ["Al", 0.6319, 0.9396, 0.6668], ["Al", 0.4179, 0.7864, 0.9489], ["Al", 0.4583, 0.8216, 0.7267], ["Al", 0.9029, 0.3509, 0.5171], ["O", 0.0564, 0.8815, 0.8014], ["O", 0.7027, 0.0039, 0.9403], ["O", 0.8901, 0.8739, 0.736], ["O", 0.504, 0.2537, 0.5247], ["Al", 0.0753, 0.5525, 0.7782], ["O", 0.2695, 0.6042, 0.6411], ["O", 0.6882, 0.0849, 0.537], ["Al", 0.5207, 0.4712, 0.8629], ["O", 0.4353, 0.1662, 0.7345], ["Al", 0.3652, 0.708, 0.6435], ["Al", 0.4466, 0.1524, 0.5619], ["O", 0.2164, 0.4327, 0.9372], ["O", 0.4178, 0.5663, 0.8356], ["Al", 0.7387, 0.5856, 0.9038], ["O", 0.88, 0.2827, 0.834], ["Al", 0.6358, 0.6107, 0.6283], ["O", 0.3568, 0.8409, 0.6104], ["Al", 0.9032, 0.7482, 0.928], ["Al", 0.1591, 0.5288, 0.6204], ["Al", 0.6079, 0.6699, 0.524], ["O", 0.5012, 0.7987, 0.8188], ["O", 0.6697, 0.3542, 0.5812], ["O", 0.7732, 0.6161, 0.8525], ["O", 0.3053, 0.0089, 0.9268], ["Al", 0.046, 0.6827, 0.6919], ["O", 0.6963, 0.1854, 0.8776], ["O", 0.8311, 0.9292, 0.484], ["Al", 0.5579, 0.3425, 0.6221], ["O", 0.3803, 0.2749, 0.9722], ["O", 0.388, 0.8543, 0.9957], ["Al", 0.1529, 0.2935, 0.927], ["O", 0.4395, 0.3882, 0.587], ["Al", 0.325, 0.3103, 0.6108], ["O", 0.5366, 0.0801, 0.8074], ["O", 0.5743, 0.9426, 0.4828], ["O", 0.6408, 0.5937, 0.5689], ["O", 0.6275, 0.3887, 0.8369], ["Al", 0.9432, 0.3469, 0.7113], ["Al", 0.0899, 0.1572, 0.5249], ["Al", 0.1464, 0.4246, 0.5426], ["O", 0.9046, 0.3779, 0.4638], ["Al", 0.9231, 0.6406, 0.8516], ["O", 0.6726, 0.665, 0.6789], ["O", 0.9581, 0.7746, 0.877], ["Al", 0.7497, 0.1951, 0.7596], ["O", 0.871, 0.2396, 0.6713], ["Al", 0.497, 0.8179, 0.5938], ["Al", 0.8484, 0.8297, 0.5311], ["O", 0.9987, 0.0484, 0.69], ["O", 0.7762, 0.0953, 0.721], ["O", 0.0146, 0.4312, 0.7556], ["O", 0.5826, 0.5586, 0.8998], ["O", 0.2024, 0.3923, 0.6014], ["O", 0.1476, 0.0242, 0.5503], ["O", 0.3746, 0.9759, 0.8545], ["Al", 0.6899, 0.4234, 0.6845], ["Al", 0.4753, 0.1584, 0.6808], ["O", 0.5732, 0.1586, 0.5913], ["O", 0.0571, 0.7296, 0.9485], ["O", 0.8929, 0.7111, 0.8038], ["O", 0.2207, 0.1443, 0.4958], ["O", 0.9783, 0.085, 0.777], ["O", 0.6254, 0.959, 0.8652], ["Al", 0.3214, 0.316, 0.8519], ["Al", 0.0082, 0.1906, 0.6603], ["Al", 0.2349, 0.9991, 0.876], ["Al", 0.2666, 0.5694, 0.835], ["Al", 0.0155, 0.9022, 0.8549], ["Al", 0.7616, 0.63, 0.7978], ["O", 0.0745, 0.5179, 0.4982], ["O", 0.1694, 0.625, 0.8762], ["O", 0.997, 0.5218, 0.8269], ["O", 0.4807, 0.6817, 0.7456], ["O", 0.1164, 0.8072, 0.6872], ["Al", 0.7069, 0.0164, 0.4908], ["O", 0.0442, 0.5629, 0.6558], ["Al", 0.6594, 0.0802, 0.8393], ["O", 0.7147, 0.5583, 0.9594], ["Al", 0.7484, 0.3216, 0.8613], ["Al", 0.743, 0.1627, 0.6689], ["O", 0.5128, 0.8748, 0.9224]]}, "structure_after_r2scan": {"lattice_angstrom": [[11.782, 0.0, 0.0], [0.0, 11.782, 0.0], [0.0, 0.0, 32.688]], "sites_fractional": [["Ga", 0.9431, 0.004, 0.4558], ["In", 0.2523, 0.2705, 0.4604], ["Ga", 0.9941, 0.4783, 0.4486], ["In", 0.2244, 0.7596, 0.4566], ["Ga", 0.5362, 0.0197, 0.4307], ["In", 0.7474, 0.264, 0.4453], ["Ga", 0.4951, 0.5246, 0.4501], ["In", 0.7261, 0.7384, 0.4485], ["As", 0.1237, 0.3697, 0.4052], ["As", 0.3816, 0.1403, 0.4085], ["As", 0.0889, 0.8835, 0.4121], ["As", 0.3667, 0.6407, 0.4079], ["As", 0.6021, 0.3864, 0.4062], ["As", 0.8812, 0.1359, 0.4017], ["As", 0.6227, 0.8645, 0.3939], ["As", 0.887, 0.6264, 0.4094], ["Ga", 0.0055, 0.2496, 0.3594], ["In", 0.2431, 0.9994, 0.3652], ["Ga", 0.9971, 0.7516, 0.3622], ["In", 0.252, 0.5028, 0.3608], ["Ga", 0.4995, 0.2542, 0.3603], ["In", 0.7575, 0.006, 0.3574], ["Ga", 0.491, 0.7429, 0.3582], ["In", 0.751, 0.5021, 0.3622], ["As", 0.1151, 0.125, 0.3154], ["As", 0.385, 0.375, 0.3154], ["As", 0.1151, 0.625, 0.3154], ["As", 0.385, 0.875, 0.3154], ["As", 0.6151, 0.125, 0.3154], ["As", 0.885, 0.375, 0.3154], ["As", 0.6151, 0.625, 0.3154], ["As", 0.885, 0.875, 0.3154], ["Ga", 0.0, 0.0, 0.2703], ["In", 0.25, 0.25, 0.2703], ["Ga", 0.0, 0.5, 0.2703], ["In", 0.25, 0.75, 0.2703], ["Ga", 0.5, 0.0, 0.2703], ["In", 0.75, 0.25, 0.2703], ["Ga", 0.5, 0.5, 0.2703], ["In", 0.75, 0.75, 0.2703], ["As", 0.1151, 0.375, 0.2253], ["As", 0.385, 0.125, 0.2253], ["As", 0.1151, 0.875, 0.2253], ["As", 0.385, 0.625, 0.2253], ["As", 0.6151, 0.375, 0.2253], ["As", 0.885, 0.125, 0.2253], ["As", 0.6151, 0.875, 0.2253], ["As", 0.885, 0.625, 0.2253], ["Ga", 0.0, 0.25, 0.1802], ["In", 0.25, 0.0, 0.1802], ["Ga", 0.0, 0.75, 0.1802], ["In", 0.25, 0.5, 0.1802], ["Ga", 0.5, 0.25, 0.1802], ["In", 0.75, 0.0, 0.1802], ["Ga", 0.5, 0.75, 0.1802], ["In", 0.75, 0.5, 0.1802], ["As", 0.1151, 0.125, 0.1352], ["As", 0.385, 0.375, 0.1352], ["As", 0.1151, 0.625, 0.1352], ["As", 0.385, 0.875, 0.1352], ["As", 0.6151, 0.125, 0.1352], ["As", 0.885, 0.375, 0.1352], ["As", 0.6151, 0.625, 0.1352], ["As", 0.885, 0.875, 0.1352], ["Ga", 0.999, 0.0033, 0.0882], ["In", 0.2567, 0.2407, 0.0882], ["Ga", 0.0106, 0.4972, 0.0901], ["In", 0.2433, 0.7535, 0.0894], ["Ga", 0.5005, 0.001, 0.0901], ["In", 0.7543, 0.2409, 0.0902], ["Ga", 0.4989, 0.5007, 0.0928], ["In", 0.7591, 0.7416, 0.0905], ["As", 0.1261, 0.3752, 0.0437], ["As", 0.403, 0.1277, 0.042], ["As", 0.1228, 0.8916, 0.0404], ["As", 0.3625, 0.6007, 0.0495], ["As", 0.6203, 0.3775, 0.0509], ["As", 0.8797, 0.1182, 0.0391], ["As", 0.6245, 0.8729, 0.048], ["As", 0.9047, 0.6266, 0.0446], ["Ga", 0.9919, 0.2652, 0.0015], ["In", 0.2783, 0.9986, 0.9933], ["Ga", 0.0029, 0.7697, 0.9993], ["In", 0.2932, 0.4397, 0.9904], ["Ga", 0.5115, 0.2894, 0.995], ["In", 0.7685, 0.9611, 0.9945], ["Ga", 0.4781, 0.75, 0.0221], ["In", 0.7766, 0.4783, 0.0088], ["O", 0.9704, 0.9088, 0.6188], ["O", 0.4075, 0.2606, 0.6492], ["O", 0.2469, 0.2218, 0.8939], ["O", 0.3345, 0.7947, 0.6843], ["O", 0.0809, 0.1988, 0.9628], ["Al", 0.8241, 0.9241, 0.6201], ["O", 0.4711, 0.4441, 0.9767], ["O", 0.1407, 0.0539, 0.8344], ["Al", 0.093, 0.01, 0.7866], ["O", 0.7643, 0.5502, 0.6177], ["O", 0.1639, 0.9711, 0.6392], ["O", 0.9599, 0.0962, 0.4987], ["O", 0.5842, 0.6419, 0.4688], ["O", 0.484, 0.6835, 0.6225], ["O", 0.7517, 0.0581, 0.6238], ["O", 0.4767, 0.1165, 0.9112], ["Al", 0.6261, 0.1287, 0.925], ["O", 0.9557, 0.7427, 0.5307], ["Al", 0.9499, 0.7778, 0.768], ["O", 0.1927, 0.5768, 0.7861], ["O", 0.579, 0.0707, 0.6727], ["Al", 0.148, 0.7376, 0.9082], ["Al", 0.6343, 0.2311, 0.5425], ["O", 0.8371, 0.2803, 0.7516], ["Al", 0.4708, 0.1934, 0.7805], ["Al", 0.5911, 0.6142, 0.7264], ["O", 0.3848, 0.9198, 0.7591], ["O", 0.9115, 0.0113, 0.8569], ["O", 0.8487, 0.4551, 0.5459], ["Al", 0.8949, 0.4246, 0.9234], ["O", 0.3685, 0.2611, 0.8079], ["O", 0.4703, 0.4823, 0.5024], ["Al", 0.2527, 0.008, 0.5184], ["Al", 0.127, 0.4745, 0.8913], ["O", 0.5695, 0.4619, 0.6441], ["O", 0.7467, 0.8666, 0.662], ["O", 0.7071, 0.6899, 0.7483], ["Al", 0.3167, 0.0333, 0.7321], ["O", 0.4998, 0.681, 0.9691], ["Al", 0.4673, 0.652, 0.7996], ["O", 0.8962, 0.3773, 0.9749], ["Al", 0.6474, 0.0261, 0.5863], ["O", 0.1244, 0.8696, 0.8819], ["Al", 0.4429, 0.8928, 0.5094], ["O", 0.7308, 0.7466, 0.9153], ["Al", 0.0455, 0.9175, 0.6671], ["O", 0.876, 0.8317, 0.9717], ["O", 0.7717, 0.8966, 0.5713], ["Al", 0.0751, 0.0069, 0.5978], ["O", 0.2955, 0.1744, 0.5809], ["Al", 0.6461, 0.8688, 0.9071], ["Al", 0.0635, 0.6424, 0.5279], ["O", 0.0186, 0.1385, 0.606], ["O", 0.8739, 0.6804, 0.6804], ["O", 0.3549, 0.0238, 0.6785], ["Al", 0.8912, 0.3836, 0.7914], ["O", 0.016, 0.6573, 0.7443], ["O", 0.3949, 0.0066, 0.5413], ["Al", 0.5492, 0.5491, 0.9535], ["O", 0.7207, 0.7375, 0.5131], ["O", 0.0961, 0.5494, 0.5697], ["Al", 0.3858, 0.2374, 0.9194], ["O", 0.1891, 0.7041, 0.5118], ["O", 0.4908, 0.7767, 0.5396], ["Al", 0.8846, 0.0133, 0.7299], ["O", 0.022, 0.3702, 0.9016], ["Al", 0.866, 0.548, 0.6555], ["O", 0.7457, 0.0964, 0.8014], ["O", 0.62, 0.2293, 0.9622], ["O", 0.5617, 0.9155, 0.6109], ["O", 0.5877, 0.567, 0.7956], ["Al", 0.8853, 0.1161, 0.8215], ["O", 0.8164, 0.4389, 0.6876], ["O", 0.6297, 0.2731, 0.6662], ["O", 0.4183, 0.3492, 0.8841], ["O", 0.771, 0.4695, 0.7858], ["O", 0.8865, 0.5781, 0.9125], ["Al", 0.2933, 0.9123, 0.6515], ["O", 0.5602, 0.8475, 0.7054], ["O", 0.2075, 0.4173, 0.8501], ["Al", 0.7565, 0.7564, 0.7012], ["O", 0.2836, 0.7294, 0.9255], ["O", 0.2621, 0.3689, 0.5163], ["O", 0.601, 0.4624, 0.7281], ["O", 0.7674, 0.4027, 0.898], ["O", 0.3103, 0.9015, 0.4848], ["Al", 0.4182, 0.982, 0.9017], ["O", 0.0315, 0.2957, 0.532], ["Al", 0.442, 0.9269, 0.8107], ["Al", 0.4098, 0.3777, 0.5314], ["O", 0.0453, 0.2842, 0.6846], ["Al", 0.7277, 0.474, 0.5727], ["Al", 0.6295, 0.4188, 0.7808], ["O", 0.1784, 0.0228, 0.7448], ["O", 0.7519, 0.266, 0.5104], ["O", 0.6028, 0.2634, 0.7679], ["O", 0.6627, 0.0998, 0.4502], ["Al", 0.6062, 0.9264, 0.6653], ["Al", 0.4026, 0.7764, 0.9473], ["Al", 0.4316, 0.8086, 0.7255], ["Al", 0.8856, 0.3421, 0.5164], ["O", 0.0339, 0.8689, 0.7995], ["O", 0.6852, 0.9936, 0.9386], ["O", 0.869, 0.8624, 0.7337], ["O", 0.4844, 0.2421, 0.5228], ["Al", 0.0543, 0.5394, 0.7759], ["O", 0.2485, 0.5902, 0.6409], ["O", 0.6678, 0.0768, 0.5365], ["Al", 0.5016, 0.4601, 0.8617], ["O", 0.4117, 0.1527, 0.7334], ["Al", 0.342, 0.696, 0.6421], ["Al", 0.4258, 0.1438, 0.5607], ["O", 0.1992, 0.4239, 0.9359], ["O", 0.397, 0.5527, 0.8343], ["Al", 0.7206, 0.5743, 0.9028], ["O", 0.8588, 0.2722, 0.8312], ["Al", 0.6111, 0.5971, 0.6267], ["O", 0.3329, 0.8283, 0.609], ["Al", 0.8858, 0.7369, 0.9264], ["Al", 0.138, 0.5156, 0.6201], ["Al", 0.5925, 0.6635, 0.523], ["O", 0.4735, 0.7863, 0.8171], ["O", 0.6498, 0.3435, 0.5795], ["O", 0.7523, 0.6029, 0.8512], ["O", 0.282, 0.9975, 0.9256], ["Al", 0.0222, 0.6688, 0.6904], ["O", 0.6762, 0.1725, 0.8753], ["O", 0.8167, 0.9195, 0.4835], ["Al", 0.5371, 0.3262, 0.6202], ["O", 0.3607, 0.2648, 0.9704], ["O", 0.3783, 0.8496, 0.9938], ["Al", 0.1367, 0.2836, 0.9262], ["O", 0.4191, 0.3736, 0.5852], ["Al", 0.3037, 0.2982, 0.6095], ["O", 0.5161, 0.0651, 0.8062], ["O", 0.5594, 0.9343, 0.4816], ["O", 0.6178, 0.5821, 0.567], ["O", 0.6085, 0.3781, 0.8356], ["Al", 0.9205, 0.3327, 0.7081], ["Al", 0.0715, 0.1483, 0.5267], ["Al", 0.1285, 0.4159, 0.542], ["O", 0.8908, 0.3702, 0.4632], ["Al", 0.9013, 0.6297, 0.8492], ["O", 0.6481, 0.6503, 0.6774], ["O", 0.9379, 0.7622, 0.875], ["Al", 0.7278, 0.1834, 0.7578], ["O", 0.8478, 0.2258, 0.6684], ["Al", 0.4732, 0.8068, 0.5922], ["Al", 0.8337, 0.8197, 0.5303], ["O", 0.9737, 0.036, 0.687], ["O", 0.7537, 0.0833, 0.7191], ["O", 0.9931, 0.4187, 0.7528], ["O", 0.5639, 0.5457, 0.8992], ["O", 0.1814, 0.3802, 0.6004], ["O", 0.1286, 0.0081, 0.5487], ["O", 0.3542, 0.9647, 0.8534], ["Al", 0.6655, 0.4111, 0.6828], ["Al", 0.4513, 0.1457, 0.6797], ["O", 0.5512, 0.1523, 0.5907], ["O", 0.0407, 0.7187, 0.9465], ["O", 0.8678, 0.7019, 0.802], ["O", 0.2002, 0.1343, 0.4956], ["O", 0.9563, 0.0732, 0.7746], ["O", 0.6223, 0.9392, 0.8615], ["Al", 0.3015, 0.3038, 0.8506], ["Al", 0.9841, 0.177, 0.6563], ["Al", 0.2136, 0.9883, 0.8738], ["Al", 0.2457, 0.5555, 0.8329], ["Al", 0.994, 0.8896, 0.853], ["Al", 0.7383, 0.619, 0.7963], ["O", 0.0608, 0.5095, 0.4979], ["O", 0.1528, 0.6138, 0.8746], ["O", 0.975, 0.5123, 0.8241], ["O", 0.456, 0.6688, 0.7442], ["O", 0.0925, 0.7927, 0.6845], ["Al", 0.6927, 0.0071, 0.4908], ["O", 0.0209, 0.549, 0.6546], ["Al", 0.6414, 0.0641, 0.8372], ["O", 0.6971, 0.547, 0.9585], ["Al", 0.7287, 0.3094, 0.8598], ["Al", 0.7193, 0.1494, 0.6676], ["O", 0.4949, 0.8655, 0.9196]]}, "definitions": "The barrier for holes is the channel's valence edge less the insulator's, and that for electrons is the insulator's conduction edge less the channel's. By our own rule, the glass's valence edge passes over one filled level for every 20 anions, which in oxides usually puts it 0.2 to 0.7 eV under the highest, and with nitrogen can put it further. Its conduction edge passes over up to as many empty levels that are spread over fewer than ten atoms.", "run_times": ["r²SCAN and HSE06 on the channel's crystal in our DFT code (8 atoms): 279 s on 16 vCPUs (AMD EPYC).", "melt, quench and vibrations of the glass with PET-MAD, 6 runs (125 atoms): 1,840 to 2,189 s each on 4 vCPUs (Intel Xeon).", "r²SCAN relaxation of the glass in our DFT code, 6 runs (125 atoms): 111 to 282 s each on 16 vCPUs (AMD EPYC, Intel Xeon).", "levels of the glass in our DFT code, once with HSE06 and twice with dielectric-dependent PBE0, 6 runs (125 atoms): 141 to 354 s each on 16 vCPUs (AMD EPYC, Intel Xeon).", "melt and quench of the insulator on the channel with PET-MAD, 10 runs (270 atoms): 968 to 1,851 s each on 16 vCPUs (AMD EPYC, Intel Xeon).", "r²SCAN relaxation of the stack in our DFT code, 10 runs (270 atoms): 199 to 437 s each on 16 vCPUs (AMD EPYC, Intel Xeon)."]}